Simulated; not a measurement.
{"material": "R32 Ni₃Se₂(10-11) on Pm-3m NdB₆(111)", "family": "joints between two conductors", "design": {"substrate": "NdB6", "film": "Ni3Se2", "fit": 1}, "method": "One abrupt interface between two stoichiometric slabs in vacuum, at 0 K, with the film strained to the substrate. Indices are on the axes of each space group's standard setting. Each crystal was relaxed beforehand in r²SCAN+rVV10 in VASP. The learned potential PET-MAD ranked its faces and endings, and with D3 chose the arrangement, and but for magnetic metals and some other magnets set the film's thinning and inner displacements and each slab's far face, which DFT holds as they are. r²SCAN+rVV10 in our DFT code (PAW, 480 eV, dipole correction) relaxed up to 6 Å on each side of the interface, and the same atoms of each slab alone, for up to three pairs of endings. The values are those of the pair with the highest work of separation less the cost of its two cuts, which is the potential's less what the bare slabs gain in DFT.", "check_against_measurements": {"summary": "The works were compared with published values for 30 pairs. The 6 pairs of solid elements, whose values rest on estimated surface energies, were 0.27 J/m² off (root mean square), but the 24 of a metal on a carbide, nitride or boride, mostly measured as liquid drops and then raised by 28% (the median by which the solid metals' calculated surface energies exceed their liquids' measured surface tensions), were 1.3 J/m² too high on average, and their differences hardly beat predicting none (1.15 against 1.26 J/m²). The work functions of 41 faces, nearly all of elements, were 0.31 eV off, and 0.11 eV too low on average. Works between other compounds, and the distance, are unchecked. About a fifth of the library was added after this comparison: most of its magnets, ordered alloys and semimetals, every crystal of over 24 atoms, and those with Pr, Nd or a noble gas.", "properties": {"work of separation": {"bar": "missed, with an error in a change of 1.18 J/m², against a bar of 0.45 and 1.44 for predicting no change", "least_change_taken_as_resolved": "1.45 J/m²"}, "contact potential": {"bar": "missed, with an error in a change of 0.41 eV, against a bar of 0.30 and 0.82 for predicting no change", "least_change_taken_as_resolved": "0.45 eV"}}}, "warnings": ["The 4f electrons of Nd are held in the core, as for a trivalent atom, by pslibrary's PAW files with an added f projector that was set by agreement with VASP.", "Nothing tests how far the two crystals would react in time, or whether this interface could be grown. Other faces, endings or oxygen contents can give very different values."], "caution": "Some of these results are doubtful; see the notes after them.", "substrate": {"formula": "NdB6", "space_group": "Pm-3m", "lattice_lengths_A": [4.124, 4.124, 4.124], "face": "(111)", "cells_in_the_ending": 1, "outer_planes_before_relaxing": "B₃, Nd at 0.5 Å, B₃ at 1.0 Å, B₃ at 2.4 Å", "on_the_relaxed_bare_face": "each element's outermost atom lies at a depth of 0.0 Å for B and 0.5 Å for Nd", "bare_work_function_eV": 4.14}, "film": {"formula": "Ni3Se2", "space_group": "R32", "lattice_lengths_A": [5.96, 5.96, 7.173], "face": "(10-11)", "cells_in_the_ending": 1, "outer_planes_before_relaxing": "NiSe, Ni at 1.1 Å, NiSe at 2.1 Å", "on_the_relaxed_bare_face": "each element's outermost atom lies at a depth of 0.0 Å for Se and 0.3 Å for Ni", "note": "The lattice lengths are the unstrained crystal's, and the bare levels the strained film's.", "bare_work_function_eV": 4.63}, "fit": "5 cells of Ni₃Se₂(10-11) on 3 of NdB₆(111), with [10-1-2] along [10-1], in 88.4 Å² and 180 atoms; the film is strained by +1.7% and −1.0% in the plane and −0.2% along its normal", "values": {"work_of_separation_J_per_m2": 1.24, "shortest_distance_across_A": 2.04, "contact_potential_eV": 0.48}, "standard_errors": {}, "definitions": {"work_of_separation_J_per_m2": "The energy to part the interface into two relaxed slabs, with the film still strained.", "shortest_distance_across_A": "The shortest distance between an atom of the substrate and one of the film.", "contact_potential_eV": "The film's work function less the substrate's, on the bare faces that join."}, "search": ["the learned potential PET-MAD, with D3's dispersion, relaxed 32 placings, and has a work of separation of 1.35 J/m² for this one", "NdB₆ ends, before relaxing and in one cell of its face, in B₃, Nd at 0.5 Å, B₃ at 1.0 Å, B₃ at 2.4 Å", "Ni₃Se₂ ends, before relaxing and in one cell of its face, in NiSe, Ni at 1.1 Å, NiSe at 2.1 Å", "Ni₃Se₂ is chiral, and the search may have laid it in either hand", "the potential has no spin, and was given La in place of Nd"], "other_endings": [], "bonding": "shortest distance across 2.04 Å (Ni–B, the film's atom first); contacts within 1.17 times their covalent radii and 0.7 Å of both atoms' shortest: Ni–B 10.2 per nm² at 2.04–2.20 Å, Se–B 1.1 per nm² at 2.20 Å, Se–Nd 3.4 per nm² at 2.95–3.58 Å, Ni–Nd 1.1 per nm² at 3.60 Å", "structure": {"cell_A": [[5.833, 0.0, 0.0], [-2.916, 15.153, 0.0], [0.0, 0.0, 38.4]], "symbols": "B B B Nd B B B B B B Nd B B B B B B Nd B B B B B B Nd B B B B B B Nd B B B B B B Nd B B B B B B Nd B B B B B B Nd B B B B B B Nd B B B B B B Nd B B B B B B Nd B B B B B B Nd B B B B B B Nd B B B B B B Nd B B B B B B Nd B B B Se Ni Ni Ni Se Se Ni Ni Ni Se Se Ni Ni Ni Se Se Ni Ni Ni Se Se Ni Ni Ni Se Se Ni Ni Ni Se Se Ni Ni Ni Se Se Ni Ni Ni Se Se Ni Ni Ni Se Se Ni Ni Ni Se Se Ni Ni Ni Se Se Ni Ni Ni Se Se Ni Ni Ni Se Se Ni Ni Ni Se Se Ni Ni Ni Se", "substrate_atoms": 105, "positions_from_the_learned_potential_A": [[5.03, 0.46, 7.69], [2.92, 4.12, 7.69], [0.81, 0.46, 7.68], [-0.01, 3.37, 8.1], [3.78, 1.19, 8.43], [2.92, 2.67, 8.42], [2.06, 1.19, 8.43], [2.05, 2.19, 9.91], [2.92, 0.69, 9.91], [3.78, 2.18, 9.91], [2.92, 5.05, 10.46], [0.88, 2.86, 10.89], [-0.0, 4.38, 10.89], [4.95, 2.86, 10.89], [4.96, 3.87, 12.33], [0.0, 2.36, 12.33], [0.87, 3.87, 12.33], [2.92, 1.68, 12.85], [3.79, 4.55, 13.31], [-0.0, 1.0, 13.32], [2.04, 4.55, 13.31], [4.97, 0.49, 14.76], [2.93, 4.03, 14.74], [0.88, 0.49, 14.74], [0.02, 3.35, 15.24], [3.8, 1.14, 15.73], [2.94, 2.66, 15.7], [2.06, 1.15, 15.71], [2.07, 2.16, 17.16], [2.91, 0.65, 17.18], [3.78, 2.16, 17.17], [0.02, 0.06, 17.64], [0.84, 2.91, 17.88], [-0.01, 4.32, 17.88], [5.01, 2.87, 17.99], [2.11, 5.51, 7.69], [0.0, 9.17, 7.69], [3.72, 5.52, 7.68], [2.91, 8.42, 8.1], [0.86, 6.24, 8.43], [0.0, 7.72, 8.42], [-0.86, 6.24, 8.43], [-0.87, 7.24, 9.91], [-0.0, 5.74, 9.91], [0.86, 7.24, 9.91], [0.0, 10.1, 10.46], [3.79, 7.91, 10.89], [2.91, 9.43, 10.89], [2.04, 7.91, 10.89], [2.04, 8.92, 12.33], [2.92, 7.41, 12.33], [3.79, 8.92, 12.33], [-0.0, 6.73, 12.85], [0.87, 9.61, 13.33], [2.91, 6.06, 13.31], [-0.88, 9.61, 13.33], [2.04, 5.56, 14.74], [0.0, 9.12, 14.76], [3.8, 5.57, 14.73], [2.9, 8.42, 15.35], [0.88, 6.26, 15.71], [0.01, 7.78, 15.74], [-0.87, 6.27, 15.7], [-0.89, 7.26, 17.15], [-0.02, 5.76, 17.15], [0.87, 7.23, 17.18], [2.97, 4.98, 17.54], [3.77, 7.93, 18.14], [2.8, 9.36, 18.1], [2.02, 7.89, 18.22], [-0.8, 10.57, 7.69], [2.92, 14.23, 7.69], [0.81, 10.57, 7.68], [-0.01, 13.47, 8.1], [-2.06, 11.29, 8.43], [2.92, 12.77, 8.42], [2.06, 11.29, 8.43], [2.05, 12.29, 9.91], [2.92, 10.79, 9.91], [-2.05, 12.29, 9.91], [-2.91, 15.15, 10.46], [0.88, 12.97, 10.89], [-0.0, 14.48, 10.89], [-0.88, 12.97, 10.89], [-0.87, 13.97, 12.33], [0.0, 12.46, 12.33], [0.87, 13.97, 12.33], [2.92, 11.79, 12.85], [-2.04, 14.64, 13.32], [-0.01, 11.12, 13.33], [2.04, 14.64, 13.32], [-0.89, 10.62, 14.76], [2.93, 14.14, 14.76], [0.86, 10.63, 14.77], [-0.01, 13.45, 15.37], [-2.07, 11.28, 15.76], [2.92, 12.81, 15.76], [2.02, 11.32, 15.76], [2.04, 12.32, 17.22], [2.88, 10.77, 17.2], [-2.05, 12.28, 17.24], [-0.08, 10.14, 17.73], [0.86, 13.02, 18.16], [0.06, 14.49, 18.22], [-0.8, 12.83, 18.22], [1.94, 2.24, 30.72], [-0.19, 3.12, 30.42], [3.41, 3.76, 29.58], [1.31, 15.03, 28.49], [4.83, 2.18, 28.47], [2.07, 2.16, 26.44], [-0.17, 2.93, 26.42], [3.47, 3.72, 25.38], [1.27, 15.05, 24.34], [4.86, 2.16, 24.3], [1.94, 2.14, 22.28], [-0.22, 2.95, 22.19], [3.45, 3.7, 21.33], [0.17, 3.49, 19.71], [4.46, 1.94, 20.26], [1.94, 8.3, 30.72], [-0.19, 9.18, 30.42], [3.41, 9.83, 29.58], [4.22, 5.94, 28.49], [-1.0, 8.24, 28.47], [2.07, 8.22, 26.44], [-0.17, 8.99, 26.42], [3.47, 9.78, 25.38], [4.21, 5.97, 24.35], [-0.92, 8.24, 24.29], [2.16, 8.28, 22.25], [-0.06, 9.02, 22.23], [3.61, 9.83, 21.14], [1.56, 9.03, 19.91], [-0.81, 8.28, 20.11], [-0.97, 5.27, 30.72], [2.73, 6.15, 30.42], [0.49, 6.79, 29.58], [1.31, 2.91, 28.49], [1.91, 5.21, 28.47], [-0.84, 5.19, 26.44], [2.74, 5.96, 26.42], [0.56, 6.75, 25.38], [1.27, 2.92, 24.34], [1.97, 5.2, 24.31], [-0.85, 5.25, 22.27], [2.78, 6.01, 22.24], [0.62, 6.79, 21.19], [2.98, 7.0, 19.8], [1.85, 5.01, 20.32], [1.94, 14.36, 30.72], [2.73, 0.08, 30.42], [0.49, 0.73, 29.58], [-1.61, 12.0, 28.49], [-1.0, 14.31, 28.47], [2.07, 14.28, 26.44], [-0.17, 15.05, 26.42], [0.56, 0.69, 25.38], [-1.62, 12.02, 24.35], [-0.97, 14.28, 24.31], [2.02, 14.27, 22.26], [-0.24, 15.05, 22.23], [0.41, 0.74, 21.07], [1.18, 14.81, 19.96], [-1.09, 14.34, 20.13], [-0.97, 11.33, 30.72], [2.73, 12.21, 30.42], [0.49, 12.86, 29.58], [1.31, 8.97, 28.49], [1.91, 11.28, 28.47], [-0.84, 11.25, 26.44], [2.74, 12.02, 26.42], [0.56, 12.81, 25.38], [1.31, 9.0, 24.35], [1.97, 11.26, 24.32], [-0.8, 11.26, 22.3], [2.79, 12.01, 22.27], [0.56, 12.77, 21.24], [-1.56, 12.12, 20.11], [2.05, 11.31, 20.18]], "relaxed_positions_A": [[5.03, 0.46, 7.69], [2.92, 4.12, 7.69], [0.81, 0.46, 7.68], [-0.01, 3.37, 8.1], [3.78, 1.19, 8.43], [2.92, 2.67, 8.42], [2.06, 1.19, 8.43], [2.05, 2.19, 9.91], [2.92, 0.69, 9.91], [3.78, 2.18, 9.91], [2.92, 5.05, 10.46], [0.88, 2.86, 10.89], [-0.0, 4.38, 10.89], [4.95, 2.86, 10.89], [4.96, 3.87, 12.33], [0.0, 2.36, 12.33], [0.87, 3.87, 12.33], [2.92, 1.68, 12.85], [3.79, 4.54, 13.28], [-0.0, 1.01, 13.29], [2.04, 4.54, 13.29], [4.97, 0.49, 14.72], [2.92, 4.02, 14.71], [0.88, 0.5, 14.71], [0.02, 3.37, 15.18], [3.8, 1.14, 15.7], [2.94, 2.66, 15.67], [2.05, 1.15, 15.67], [2.05, 2.16, 17.11], [2.9, 0.63, 17.13], [3.77, 2.16, 17.13], [-0.01, 0.11, 17.52], [0.82, 2.9, 17.86], [-0.05, 4.32, 17.87], [5.0, 2.86, 17.97], [2.11, 5.51, 7.69], [0.0, 9.17, 7.69], [3.72, 5.52, 7.68], [2.91, 8.42, 8.1], [0.86, 6.24, 8.43], [0.0, 7.72, 8.42], [-0.86, 6.24, 8.43], [-0.87, 7.24, 9.91], [-0.0, 5.74, 9.91], [0.86, 7.24, 9.91], [0.0, 10.1, 10.46], [3.79, 7.91, 10.89], [2.91, 9.43, 10.89], [2.04, 7.91, 10.89], [2.04, 8.92, 12.33], [2.92, 7.41, 12.33], [3.79, 8.92, 12.33], [0.0, 6.73, 12.85], [0.88, 9.61, 13.3], [2.91, 6.06, 13.28], [-0.88, 9.6, 13.3], [2.04, 5.55, 14.72], [-0.0, 9.11, 14.73], [3.79, 5.56, 14.7], [2.87, 8.43, 15.24], [0.87, 6.25, 15.68], [0.0, 7.76, 15.68], [-0.88, 6.24, 15.65], [-0.93, 7.25, 17.07], [-0.05, 5.74, 17.1], [0.83, 7.22, 17.16], [2.94, 4.97, 17.46], [3.7, 7.94, 17.99], [2.82, 9.36, 18.02], [1.99, 7.9, 18.14], [-0.8, 10.57, 7.69], [2.92, 14.23, 7.69], [0.81, 10.57, 7.68], [-0.01, 13.47, 8.1], [-2.06, 11.29, 8.43], [2.92, 12.77, 8.42], [2.06, 11.29, 8.43], [2.05, 12.29, 9.91], [2.92, 10.79, 9.91], [-2.05, 12.29, 9.91], [-2.91, 15.15, 10.46], [0.88, 12.97, 10.89], [-0.0, 14.48, 10.89], [-0.88, 12.97, 10.89], [-0.87, 13.97, 12.33], [0.0, 12.46, 12.33], [0.87, 13.97, 12.33], [2.92, 11.79, 12.85], [-2.04, 14.64, 13.29], [-0.01, 11.12, 13.3], [2.04, 14.64, 13.29], [-0.9, 10.61, 14.73], [2.93, 14.14, 14.73], [0.86, 10.64, 14.74], [-0.01, 13.45, 15.29], [-2.06, 11.28, 15.71], [2.93, 12.82, 15.72], [2.0, 11.33, 15.72], [2.06, 12.33, 17.19], [2.87, 10.77, 17.14], [-2.01, 12.28, 17.17], [-0.08, 10.07, 17.63], [0.91, 13.03, 18.2], [0.04, 14.48, 18.16], [-0.77, 12.81, 18.16], [1.96, 2.21, 30.67], [-0.17, 3.09, 30.37], [3.43, 3.74, 29.53], [1.33, 15.01, 28.44], [4.85, 2.16, 28.42], [2.09, 2.14, 26.39], [-0.15, 2.91, 26.37], [3.49, 3.7, 25.33], [1.29, 15.03, 24.3], [4.88, 2.14, 24.26], [1.98, 2.1, 22.25], [-0.17, 2.93, 22.14], [3.49, 3.66, 21.3], [0.21, 3.53, 19.74], [4.52, 1.91, 20.24], [1.96, 8.27, 30.67], [-0.17, 9.15, 30.37], [3.43, 9.8, 29.53], [4.24, 5.92, 28.44], [-0.98, 8.22, 28.42], [2.09, 8.2, 26.39], [-0.15, 8.97, 26.37], [3.49, 9.76, 25.33], [4.25, 5.93, 24.3], [-0.9, 8.21, 24.26], [2.23, 8.28, 22.19], [-0.0, 8.98, 22.2], [3.69, 9.82, 21.12], [1.65, 9.05, 19.85], [-0.71, 8.26, 20.11], [-0.95, 5.24, 30.67], [2.75, 6.12, 30.37], [0.51, 6.77, 29.53], [1.33, 2.89, 28.44], [1.93, 5.19, 28.42], [-0.82, 5.17, 26.39], [2.76, 5.94, 26.37], [0.58, 6.73, 25.33], [1.29, 2.9, 24.3], [2.0, 5.18, 24.25], [-0.78, 5.22, 22.21], [2.86, 6.02, 22.17], [0.73, 6.76, 21.12], [3.01, 7.05, 19.73], [1.98, 4.99, 20.24], [1.96, 14.34, 30.67], [2.75, 0.06, 30.37], [0.51, 0.71, 29.53], [-1.59, 11.98, 28.44], [-0.98, 14.28, 28.42], [2.09, 14.26, 26.39], [-0.15, 15.03, 26.37], [0.58, 0.67, 25.33], [-1.59, 12.0, 24.31], [-0.95, 14.26, 24.26], [2.05, 14.24, 22.23], [-0.2, 15.0, 22.15], [0.44, 0.68, 21.05], [1.18, 14.77, 19.91], [-1.11, 14.34, 20.03], [-0.95, 11.31, 30.67], [2.75, 12.18, 30.37], [0.51, 12.83, 29.53], [1.33, 8.95, 28.44], [1.93, 11.25, 28.42], [-0.82, 11.23, 26.39], [2.76, 12.0, 26.37], [0.58, 12.79, 25.33], [1.33, 8.97, 24.3], [2.0, 11.23, 24.28], [-0.73, 11.24, 22.27], [2.85, 12.0, 22.23], [0.62, 12.74, 21.16], [-1.48, 12.09, 20.06], [2.15, 11.31, 20.15]], "largest_force_eV_per_A": 0.067}, "notes_on_the_results": {"warnings": ["The joined cell has rearranged, moving an atom of Ni in Ni₃Se₂ by 1.7 Å, and another search could end elsewhere."]}, "run_times": ["structure search with the learned potential PET-MAD and D3 (180 atoms): 336 s on 16 vCPUs (Intel Xeon).", "r²SCAN+rVV10 relaxation of a slab in our DFT code, 3 runs (75 to 180 atoms): 74 to 738 s each on 16 vCPUs (AMD EPYC, Intel Xeon).", "r²SCAN+rVV10 single point of a slab in our DFT code, 3 runs (75 to 180 atoms): 110 to 415 s each on 16 vCPUs (Intel Xeon)."]}